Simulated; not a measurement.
{"formula": "GdCo2SiP", "space_group": "I4mm", "property": "relaxed structure and formation energy", "method": {"name": "r²SCAN", "program": "dft", "known_error": "On magnetic metals in our tests, it missed measured formation enthalpies by 0.08 eV per atom and volumes by 2% on average. Its competing phases and elements may have used any of our builds. Put on one zero, their energies agreed within 0.13 meV per atom in nine of ten, but about one magnetic run in fifty ended in another state."}, "notes": ["A learned potential took the relaxation's first steps, and DFT finished it. No distortion of lower symmetry was looked for, except any that an order of spins or orbitals brings, so the crystal may be unstable against one.", "The hull is built from a list of measured and predicted phases of these elements, in the same method. Most of those were relaxed by a learned potential and then loosely by DFT, which in a few left the potential's cell as it was.", "In our tests the cohesive energies of 22 transition metals missed by 0.4 eV per atom on average, and a compound carries its elements' errors in proportion.", "The states at the Fermi level are averaged over about 0.1 eV.", "Our list of phases has no other structure of this formula, so none was compared.", "r²SCAN puts the magnetic metals Cr, Fe and Co too low in energy beside many of their compounds, so one that has been made can seem unstable, most of all where that element is among its competing phases. In our tests, the formation energies of CoSb, Co₂P, Zr₂Co, HfCo₂, FeGe, FeSi and Cr₃Si lay about 0.1 to 0.2 eV per atom above measured ones, but those of Pt's alloys with Cr or Fe (CrPt₃, FePt, FePt₃ and Fe₃Pt) lay about as far below.", "r²SCAN can give a metal moments that are too large, or that the real one lacks, and can choose the wrong order."], "structure": {"cell": {"a": 3.896, "c": 9.434}, "sites": [["Gd", "2a", 0, 0, 0], ["Co", "4b", 0, 0.5, 0.2456], ["Si", "2a", 0, 0, 0.3675], ["P", "2a", 0, 0, 0.6304]], "relaxed_in": "r²SCAN", "before_relaxation": {"source": "a calculated one from the Open Quantum Materials Database", "space_group": "I4mm", "cell": {"a": 3.834, "c": 9.651}, "sites": [["Gd", "2a", 0, 0, 0], ["Co", "4b", 0, 0.5, 0.2454], ["Si", "2a", 0, 0, 0.3718], ["P", "2a", 0, 0, 0.6228]]}}, "values": {"formation_energy_eV_per_atom": -0.892, "energy_above_hull_meV_per_atom": 16, "cohesive_energy_eV_per_atom": 5.2, "band_gap_eV": 0.0, "states_at_fermi_level_per_eV_per_atom": 0.43, "unenhanced_sommerfeld_coefficient_mJ_per_K2_per_mol_of_atoms": 1.02, "density_g_per_cm3": 7.75, "volume_Å3_per_atom": 14.32, "magnetic_order": "ferromagnetic", "kind_of_order_is_decided_in_this_method": true, "net_moment_μB_per_formula_unit": 8.37, "dimensions_of_bonding": 3, "is_polar": true, "nearest_neighbours_Å": {"Co–P": 2.23, "Co–Si": 2.26, "Gd–P": 3.02}, "neighbours": {"Gd": "4 P at 3.02 Å, 4 Si at 3.03 Å and 8 Co (4 at 3.03 and 4 at 3.09 Å) [1 more P at 3.49 Å]", "Co": "2 P at 2.23 Å, 2 Si at 2.26 Å, 4 Co at 2.76 Å and 4 Gd (2 at 3.03 and 2 at 3.09 Å)", "Si": "4 Co at 2.26 Å, 1 P at 2.48 Å and 4 Gd at 3.03 Å [1 more Gd at 3.47 Å]", "P": "4 Co at 2.23 Å, 1 Si at 2.48 Å and 4 Gd at 3.02 Å"}, "shortest_distances_of_other_pairs_Å": {"Gd–Gd": 3.9, "Si–Si": 3.9}, "lowest_mixture_of_other_formulas": [{"formula": "Co3Si", "space_group": "Fm-3m", "share_of_atoms": 0.4, "formation_energy_eV_per_atom": -0.24, "structure_is_by_analogy": true}, {"formula": "GdP", "space_group": "Fm-3m", "share_of_atoms": 0.4, "formation_energy_eV_per_atom": -1.79, "structure_is_from": "the Materials Project"}, {"formula": "CoSi", "space_group": "P2_13", "share_of_atoms": 0.2, "formation_energy_eV_per_atom": -0.479, "structure_is_from": "the Materials Project"}], "energy_above_that_mixture_meV_per_atom": 16}, "notes_on_the_results": {"notes": ["Through its 4 P, Gd shares edges with 4 Gd, and corners with 4 Gd (Gd–P–Gd 132°). That count leaves out Co and Si.", "The formation energy is relative to ferromagnetic hcp Gd, ferromagnetic fcc Co (lower in r²SCAN than its usual form), diamond Si and black P (measured enthalpies usually start from red P or else from white P, which lies higher)."]}, "run_times": {"relaxation_and_ground_state": ["The learned potential PET-OMat, first guess at the structure, which DFT may not use (5 atoms): 8 s on 4 vCPUs (AMD EPYC).", "r²SCAN single point, 11 runs (spin-polarised): from 12 s (5 atoms, 147 k-points) to 53 s (10 atoms, 600 k-points) on 4 vCPUs (Intel Xeon), summing to 5.9 min.", "r²SCAN single point, 6 runs (spin-polarised): from 12 s (10 atoms, 300 k-points, light settings) to 63 s (20 atoms, 300 k-points) on 16 vCPUs, summing to 2.6 min.", "r²SCAN relaxation (5 atoms, 512 k-points, spin-polarised, 6 steps): 45 s on 4 vCPUs (Intel Xeon).", "r²SCAN relaxation, 6 runs (spin-polarised): from 15 s (10 atoms, 256 k-points, 5 steps) to 74 s (20 atoms, 128 k-points, 6 steps) on 16 vCPUs (Intel Xeon), summing to 3.6 min.", "r²SCAN single point with band energies (5 atoms, 1,200 k-points, bands at 284 k-points, spin-polarised): 24 s on 16 vCPUs (Intel Xeon).", "Together these used 2.2 vCPU-hours."]}}